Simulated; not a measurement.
{"molecule": "SiMe3(NH2)", "what": "The cross section and rate for the ionisation of aminotrimethylsilane by electrons, with its polarisability, in the gas", "formula": "C3H11NSi", "ligands": {"Me": "methyl", "NH2": "amido"}, "about": "Each species is calculated as one molecule in vacuum, in its lowest form found. Molecules are chosen to fill series, and some have never been made.", "series": ["The ions of MMe3(NH2), in the gas", "The ions of Si(NH2)X3, in the gas", "The ions of SiMe3X, in the gas", "The ions of SiMeₙ(NH2), in the gas", "The ions of SiMe₄₋ₙ(NH2)ₙ, in the gas"], "method": {"structure": "The lowest form found of the neutral, a singlet, from starts that the learned potential OrbMol-v2 proposed. It was relaxed in ωB97X-D3(BJ), in PySCF.", "cross_section": "The binary-encounter-Bethe (BEB) model of Kim and Rudd (Phys. Rev. A 50, 3954), a formula with no fitted constant, on the binding and kinetic energies of Hartree–Fock orbitals from PySCF 2.15.1. Those are in def2-TZVP. The level with the largest share (99%) of the orbital that ωB97X-D3(BJ)'s ion lacks is moved to ωB97M-V's vertical ionisation energy, as is any that lies above that, and the others keep Hartree–Fock's energies, which are often too deep. The rates depend strongly on those levels, so they're rougher than the peak. It's the total over all the ions that a collision gives, but leaves out excitation followed by autoionisation. Orbitals of like energies are listed together. Atoms beyond Ne have that basis uncontracted, and SBKJC core potentials, after Huo and Kim (Chem. Phys. Lett. 319, 576). Ionisation from those cores is left out.", "on_G₀W₀'s_levels": "The same sum, on ωB97X-D3(BJ)'s orbitals in that basis, with their binding energies from PySCF's G₀W₀ (density-fitted, by analytic continuation), and with no level moved. Each estimates a band of the photoelectron spectrum, without spin–orbit coupling, though beyond about 20 eV a real band often breaks up into satellites. Levels that DFT puts deeper than 40 eV only keep DFT's energies, and are marked so. A level's make-up is Löwdin's, in the free atoms' orbitals.", "dipole_and_polarisability": "ωB97M-V without its VV10 term, in PySCF, with all electrons in x2c-TZVPPall and diffuse functions. The polarisability is the electronic part alone, from the dipole in small static fields."}, "checks_against_measurements": ["On 13 measured peak cross sections of main-group molecules (etchants, CO2 and halides of Si, Ga, Ge and Sn), BEB on Hartree–Fock's levels is off by a mean of 1.54 Å² (20.6%), and it misses the limits that were set beforehand (20% in values, 50% in their differences, and 85% of those with the right sign). Its mean signed error is -9.8%, and its largest is 3.71 Å². Its differences between related molecules are 38% off, and 10 of the 11 that are clearly not zero have the right sign. On those 13, BEB on G₀W₀'s levels is off by 22.7%, and misses the limits too. On 7 more (alcohols, oxides of nitrogen and C2H2), which are too few to judge, the two are off by 12.5% and 20.6%, or 16.1% and 19.5% with a rough value for SiMe4.", "The rates, and the cross sections away from the peak, aren't checked.", "On 240 measured photoelectron bands up to 20 eV, of 50 small closed-shell molecules with no metal (matched in order), G₀W₀ is off by a mean of 0.24 eV (1.6%) and at most 1.0 eV, which passes the limit of 3% that was set beforehand. On 58 measured first bands of closed shells, many with heavy atoms, G₀W₀ is off by a mean of 0.15 eV (1.3%) and at most 0.5 eV, which passes the limit of 3% that was set beforehand. Radicals' aren't checked.", "On 16 measured polarisabilities (of hydrides, halides, three metallocenes and OsO4), ωB97M-V is off by a mean of 0.31 Å³ (3.6%), which passes the limit of 6% that was set beforehand, as do its trends. It had no case like this one, so this counts as unchecked."], "vertical_ionisation_energy_eV": {"ωB97M-V": 9.27, "PBE0-D3(BJ)": 8.98, "r²SCAN-D4": 8.82, "B2GP-PLYP-D3(BJ)": 9.3, "CCSD(T)": 9.38}, "Hartree–Fock_orbitals_[binding_eV,kinetic_eV,electrons]": [[10.4, 38.5, 2, "moved to the ionisation energy"], [11.6, 28.9, 2], [12.1, 30.9, 2], [13.6, 32.9, 2], [14.3, 26.4, 4], [14.5, 25.6, 2], [15.1, 24.0, 4], [15.5, 23.6, 2], [17.5, 33.9, 2], [17.8, 26.8, 2], [24.9, 32.9, 4], [26.0, 29.7, 2], [30.5, 47.2, 2], [304.5, 435.9, 6], [422.3, 601.8, 2]], "BEB_cross_section_Å²": {"10 eV": 0.103, "12 eV": 0.432, "15 eV": 1.57, "20 eV": 4.94, "30 eV": 9.77, "50 eV": 13.7, "70 eV": 14.5, "100 eV": 14.1, "200 eV": 11.0, "500 eV": 6.4, "1000 eV": 3.86}, "its_peak": {"eV": 72, "Å²": 14.5}, "BEB_rate_coefficient_for_Maxwellian_electrons_m³_per_s": {"kT = 2 eV": {"value": 2.9e-16, "with_the_methods'_highest_and_lowest_ionisation_energies": [2.8e-16, 3.5e-16]}, "kT = 3 eV": {"value": 2.5e-15, "with_the_methods'_highest_and_lowest_ionisation_energies": [2.4e-15, 2.8e-15]}, "kT = 5 eV": {"value": 1.7e-14, "with_the_methods'_highest_and_lowest_ionisation_energies": [1.7e-14, 1.8e-14]}, "kT = 10 eV": {"value": 9.6e-14, "with_the_methods'_highest_and_lowest_ionisation_energies": [9.6e-14, 9.9e-14]}}, "on_G₀W₀'s_levels": {"G₀W₀_levels_[binding_eV,kinetic_eV,electrons,make-up]": [[9.5, 40.4, 2, "69% N 2p, 22% C 2p"], [10.9, 29.5, 2, "68% C 2p"], [11.2, 30.4, 2, "50% C 2p, 21% N 2p"], [12.7, 34.4, 2, "38% C 2p, 31% N 2p"], [13.6, 27.1, 4, "57% C 2p, 40% H 1s"], [13.8, 26.1, 2, "58% C 2p, 37% H 1s"], [14.3, 24.4, 4, "58% C 2p, 34% H 1s"], [14.6, 23.8, 2, "55% C 2p, 28% H 1s"], [16.5, 26.6, 2, "36% N 2p, 28% C 2p"], [16.5, 34.4, 2, "62% N 2p, 31% H 1s"], [22.0, 33.8, 4, "52% C 2s, 37% H 1s"], [22.8, 30.2, 2, "48% C 2s, 33% H 1s"], [26.5, 47.5, 2, "59% N 2s, 26% H 1s"], [278.7, 435.5, 6, "99% C 1s", "DFT's"], [391.1, 601.4, 2, "100% N 1s", "DFT's"]], "BEB_cross_section_Å²": {"10 eV": 0.0614, "12 eV": 0.527, "15 eV": 2.09, "20 eV": 5.88, "30 eV": 11.2, "50 eV": 15.3, "70 eV": 16.0, "100 eV": 15.4, "200 eV": 12.0, "500 eV": 6.89, "1000 eV": 4.14}, "its_peak": {"eV": 70, "Å²": 16.0}, "BEB_rate_coefficient_for_Maxwellian_electrons_m³_per_s": {"kT = 2 eV": 3.4e-16, "kT = 3 eV": 3e-15, "kT = 5 eV": 2.1e-14, "kT = 10 eV": 1.1e-13}, "agreement": "Its first level, at 9.51 eV, is 3% above ωB97M-V's vertical ionisation energy. Its peak is 10% above that on Hartree–Fock's levels, and its rate at kT = 3 eV is 20% above theirs."}, "in_ωB97M-V": {"dipole_moment_D": 0.72, "mean_polarisability_Å³": 11.0}, "atoms_in_ωB97X-D3(BJ)_Å": "Si 0.000 0.000 0.000; C 1.825 -0.174 -0.368; H 2.368 -0.569 0.504; H 2.266 0.798 -0.638; H 1.995 -0.861 -1.214; C -0.299 1.083 1.494; H 0.232 0.695 2.377; H -1.373 1.133 1.739; H 0.046 2.113 1.309; C -0.839 0.782 -1.486; H -1.924 0.891 -1.318; H -0.700 0.167 -2.390; H -0.429 1.784 -1.694; N -0.598 -1.581 0.386; H -1.525 -1.683 0.773; H -0.388 -2.357 -0.225", "run_times": ["ωB97X-D3(BJ) relaxations of a neutral species, with its vibrations, and its single points in four functionals and with spin–orbit coupling, and its ions at that structure, its Hartree–Fock orbitals and its dipole in small fields, in PySCF (16 atoms): 596 s on 4 vCPUs (AMD EPYC).", "ωB97X-D3(BJ) single points of a neutral and its cation, with the neutral's Hartree–Fock orbitals and G0W0 levels, in PySCF (16 atoms): 66 s on 4 vCPUs (Intel Xeon)."]}